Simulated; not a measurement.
{"formula": "FePt12Al3", "space_group": "P4/mmm", "property": "magnetic ground state among collinear orders", "method": {"name": "r²SCAN", "program": "dft", "known_error": "On metals of V to Ni other than oxides and halides in our tests, it told rightly whether a magnet has a net moment or is an antiferromagnet in 82 of 96, made strong magnets' net moments 14% too large on average, and gave moments to 13 of 22 that have no magnetic order. Its competing phases and elements may have used any of our builds. Put on one zero, their energies agreed within 0.13 meV per atom in nine of ten, but about one magnetic run in fifty ended in another state."}, "notes": ["The moments are spins alone, and a site's is that within a sphere whose radius is about 0.4 of its atom's shortest bond.", "A label such as Pt4 counts that element's sites, in the structure's order.", "The values with spin–orbit coupling rest on a further run, with no atom moved and the spins started along c. All the others leave it out.", "r²SCAN puts the magnetic metals Cr, Fe and Co too low in energy beside many of their compounds, so one that has been made can seem unstable, most of all where that element is among its competing phases.", "Plain r²SCAN's moments in the antiferromagnetic metals that we tested were about right where the measured ones are large, but 1 to 2 μB too high where those are about 2 μB or less. Plain r²SCAN also gives moments, small or large, to many metals that have no magnetic order."], "caution": "Some of these results are doubtful; see the notes after them.", "values": {"magnetic_order": "antiferromagnetic", "kind_of_order_is_decided_in_this_method": true, "net_moment_μB_per_formula_unit": 0.0, "site_moments_μB": {"Fe": [3.62, -3.62], "Pt4": [0.09, -0.09, 0.0]}, "with_spin_orbit": {"sizes_of_spin_moments_μB": {"Fe": 3.6}}, "without_it_on_the_same_k_points": {"sizes_of_spin_moments_μB": {"Fe": 3.62}}, "list_of_orders": [{"order": "the ground state's order (spins opposed in half of the Fe–Fe pairs at 3.89 Å and none at 15.53 Å)", "energy_meV_per_magnetic_atom": -39}, {"order": "spins opposed in half of the Fe–Fe pairs at 3.89 Å and all at 15.53 Å", "energy_meV_per_magnetic_atom": -38}, {"order": "spins opposed in all of the Fe–Fe pairs at 3.89 Å and none at 15.53 Å", "energy_meV_per_magnetic_atom": -36}, {"order": "spins opposed in all of the Fe–Fe pairs at 3.89 Å and all at 15.53 Å", "energy_meV_per_magnetic_atom": -29}, {"order": "parallel spins", "energy_meV_per_magnetic_atom": 0}]}, "structure": {"cell": {"a": 3.888, "c": 15.554}, "sites": [["Fe", "1a", 0, 0, 0], ["Pt", "1c", 0.5, 0.5, 0], ["Pt", "1d", 0.5, 0.5, 0.5], ["Pt", "2h", 0.5, 0.5, 0.25], ["Pt", "4i", 0, 0.5, 0.1249], ["Pt", "4i", 0, 0.5, 0.3749], ["Al", "1b", 0, 0, 0.5], ["Al", "2g", 0, 0, 0.2506]], "relaxed_in": "r²SCAN", "starting_structure": "a calculated one from the Alexandria database"}, "ground_state": {"method": "r²SCAN", "program": "dft", "energy_above_hull_meV_per_atom": 12}, "notes_on_the_results": {"notes": ["By their coarse meshes of k-points, the list's energies can be several meV off.", "Spins are opposed in half of the Fe–Fe pairs at 3.89 Å and in all at 5.50 Å. The spins form alternating (100) layers, 3.9 Å apart.", "This is the lowest state found from eight collinear starts. The list's distances and energies, per Fe, are from rougher runs with fewer k-points, on the structure relaxed from parallel spins. With the two compared states relaxed and with the full k-points, this state lies 31 meV per Fe below parallel spins. The list leaves out further states, from +7.2 up."]}}